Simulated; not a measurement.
{"formula": "GdBi2O4Br", "space_group": "P4/mmm", "property": "relaxed structure and formation energy", "method": {"name": "r²SCAN", "program": "dft", "known_error": "On oxides and halides in our tests, it missed measured formation enthalpies by 0.07 eV per atom and volumes by 1% on average. Its competing phases and elements may have used one too. Put on one zero, their energies agreed within 0.13 meV per atom in nine of ten, but about one magnetic run in fifty ended in another state."}, "notes": ["A learned potential took the relaxation's first steps, and DFT finished it. No distortion of lower symmetry was looked for, except any that an order of spins or orbitals brings, so the crystal may be unstable against one.", "The values with spin–orbit coupling rest on a further run, with no atom moved and the spins started along c. All the others leave it out. In our tests on four compounds of Pb, formation energies lay 0.12 eV per atom below measured enthalpies on average without the coupling, and 0.03 below with it.", "The hull is built from a list of measured and predicted phases of these elements, in the same method. Most of those were relaxed by a learned potential and then loosely by DFT, which in a few left the potential's cell as it was.", "Without spin–orbit coupling, which lowers free atoms of Tl, Pb, Bi and Po, the cohesive energy is too high.", "Our list of phases has no other structure of this formula, so none was compared.", "Its gap is called direct or indirect in the zone of the magnetic cell, which is twice as large as the crystal's primitive cell and folds its bands.", "The gap in r²SCAN is typically 20 to 30% too narrow, by our tests.", "With spin–orbit coupling a gap in r²SCAN is usually too narrow, so it needn't be nearer the real one than the gap without.", "r²SCAN can choose the wrong magnetic order, or give one to a crystal that really has none."], "structure": {"cell": {"a": 3.904, "c": 9.291}, "sites": [["Gd", "1a", 0, 0, 0], ["Bi", "2h", 0.5, 0.5, 0.2694], ["O", "4i", 0, 0.5, 0.152], ["Br", "1b", 0, 0, 0.5]], "relaxed_in": "r²SCAN", "before_relaxation": {"source": "a measured one from the Crystallography Open Database", "space_group": "P4/mmm", "cell": {"a": 3.896, "c": 9.172}, "sites": [["Gd", "1a", 0, 0, 0], ["Bi", "2h", 0.5, 0.5, 0.2735], ["O", "4i", 0, 0.5, 0.153], ["Br", "1b", 0, 0, 0.5]]}}, "values": {"formation_energy_eV_per_atom": -2.134, "energy_above_hull_meV_per_atom": 0, "cohesive_energy_eV_per_atom": 4.79, "band_gap_eV": 1.76, "gap_is_direct": false, "least_direct_gap_eV": 1.92, "density_g_per_cm3": 8.43, "volume_Å3_per_atom": 17.7, "magnetic_order": "antiferromagnetic", "kind_of_order_is_decided_in_this_method": true, "net_moment_μB_per_formula_unit": 0.0, "formation_energy_with_spin_orbit_eV_per_atom": -2.023, "band_gap_with_spin_orbit_eV": 1.54, "dimensions_of_bonding": 3, "is_polar": false, "nearest_neighbours_Å": {"Bi–O": 2.24, "Gd–O": 2.41, "Bi–Br": 3.49}, "neighbours": {"Gd": "8 O at 2.41 Å [GdO₈ cube]", "Bi": "4 O at 2.24 Å and 4 Br at 3.49 Å", "O": "2 Bi at 2.24 Å and 2 Gd at 2.41 Å", "Br": "8 Bi at 3.49 Å"}, "shortest_distances_of_other_pairs_Å": {"Gd–Bi": 3.73, "Gd–Gd": 3.9, "Bi–Bi": 3.9}, "lowest_mixture_of_other_formulas": [{"formula": "Bi4O5Br2", "space_group": "P2_1", "share_of_atoms": 0.688, "formation_energy_eV_per_atom": -1.297, "structure_is_from": "the Materials Project"}, {"formula": "Gd2O3", "space_group": "Ia-3", "share_of_atoms": 0.312, "formation_energy_eV_per_atom": -3.722, "structure_is_from": "the Materials Project"}], "energy_above_that_mixture_meV_per_atom": -79}, "measured": ["Measured at an unlisted temperature: a = 3.896 Å and c = 9.172 Å (Schmidt et al., Zeitschrift für anorganische und allgemeine Chemie 626, 125, 2000; COD 1526516). The relaxed volume is 1.7% larger. In the measured cell, the relaxed fractional coordinates put every atom within 0.04 Å of its measured place.", "Measured: volume 17.40 Å³/atom (diffraction)."], "notes_on_the_results": {"notes": ["The lowest orders that were compared lie within 1 meV per magnetic atom of each other, so in this method the crystal would order only below about 10 K, if at all, unless other pairs of spins couple more strongly.", "Through its 8 O, Gd shares edges with 4 Gd and 8 Bi. Through its 4 O and 4 Br, Bi shares faces with 5 Bi, edges with 4 Gd and 4 Bi, and corners with 8 Bi.", "The formation energy is relative to ferromagnetic hcp Gd, rhombohedral Bi, O₂ molecules and solid Br₂.", "The relaxed crystal is itself among the listed phases, one from the Materials Project, and the Materials Project or the COD lists a sample in its space group."]}, "run_times": {"relaxation_and_ground_state": ["r²SCAN single point, 7 runs (spin-polarised): from 6 s to 11 s (both of those: 16 atoms, 32 k-points, light settings) on 4 vCPUs, summing to 59 s.", "r²SCAN relaxation (8 atoms, 64 k-points, spin-polarised, 6 steps): 14 s on 4 vCPUs (Intel Xeon).", "r²SCAN relaxation, 2 runs (spin-polarised): 9 s (16 atoms, 128 k-points, 2 steps) and 11 s (8 atoms, 256 k-points, 4 steps) on 16 vCPUs (AMD EPYC).", "r²SCAN single point with band energies, 2 runs (16 atoms, 128 k-points, spin-polarised): 8 s (bands at 14 k-points) and 16 s (bands at 49 k-points) on 16 vCPUs (AMD EPYC).", "r²SCAN single point with band energies (16 atoms, 32 k-points, bands at 8 k-points, spin-polarised): 18 s on 4 vCPUs (AMD EPYC).", "r²SCAN+SOC single point with band energies, 2 runs (16 atoms, 32 k-points): 55 s (bands at 8 k-points) and 2.3 min (with a search for the band edges over many further k-points) on 16 vCPUs (AMD EPYC).", "Together these used 70 vCPU-minutes."]}}